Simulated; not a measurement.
{"formula": "Sr3Ag2In", "space_group": "P4/mmm", "property": "optical response and colour of a metal", "method": {"name": "r²SCAN", "program": "dft", "known_error": "In our tests on 21 metals, its reflectance near 633 nm missed the measured one by 4 percentage points in the median, but by 19 to 28 in copper, TiN and AuAl₂, and in an earlier test by 38 in VN."}, "notes": ["The spectrum is that of independent particles, without local fields or spin–orbit coupling. The free electrons' damping isn't calculated, but taken as 0.1 eV. The transitions between bands are smeared by 0.1 eV, and their lifetimes, which would smooth peaks and dips, are left out.", "A reflectance is a flat surface's at normal incidence, and the colour is that of its mirror reflection in daylight. They and ε are means over polarisations. The film is free-standing and has that mean ε, and the sunlight is AM1.5G. The sphere is far smaller than the wavelength, and a value for a range is a mean over photon energy. The dip is the lowest clear local minimum from 390 to 750 nm, and its place is only rough.", "r²SCAN puts the filled d bands of Ag too high, so any transitions from them begin too low, in a true metal by some tenths of an eV.", "The lowest plasmon is taken as the first energy at which ε₁ rises through zero with an ε₂ under 2, or under 5 if that zero is sharp. The strongest peak of energy loss can lie far higher."], "structure": {"cell": {"a": 3.884, "c": 12.267}, "sites": [["Sr", "1a", 0, 0, 0], ["Sr", "2g", 0, 0, 0.3228], ["Ag", "2h", 0.5, 0.5, 0.1611], ["In", "1d", 0.5, 0.5, 0.5]], "relaxed_in": "r²SCAN", "starting_structure": "a calculated one from the Alexandria database"}, "values": {"unscreened_plasma_energy_of_free_electrons_eV": 4.48, "least_unscreened_plasma_energy_over_polarisations_eV": 3.52, "polarisation_of_plasmon_and_onset": "across c", "lowest_plasmon_eV": 7.11, "interband_onset_eV": null, "reflectance_percent": {"450 nm": 49, "550 nm": 55, "633 nm": 44, "650 nm": 44}, "permittivity_at_633_nm": {"ε1": -1.3, "ε2": 8.8}, "dip_in_reflectance": {"wavelength_nm": 650, "reflectance_percent": 44}, "interband_ε2": {"0.5 eV": 47, "0.75 eV": 33, "1 eV": 17, "1.25 eV": 15, "1.5 eV": 8.1, "2 eV": 9.3, "3 eV": 6.5, "5 eV": 4.0}, "plasmonic_quality_−ε1/ε2_at_633_nm": 0.15, "colour_CIELAB": {"L*": 77, "a*": -7, "b*": 3, "C*": 7}, "sunlight_absorbed_by_an_opaque_piece_percent": 37, "daylight_through_a_10_nm_film_percent": 39, "width_of_hyperbolic_range_eV": 0.0, "absorption_of_a_small_sphere_in_water_um2_per_um3": {"400 to 700 nm": 32, "700 to 1350 nm": 9.8}, "mean_interband_ε2_from_800_to_2500_nm": 22}, "ground_state": {"method": "r²SCAN", "program": "dft", "energy_above_hull_meV_per_atom": 48, "magnetic_order": "none"}, "notes_on_the_results": {"notes": ["The free electrons' plasma energy is 4.48 eV (4.9 across c and 3.5 along c). The plasmon is given for light polarised across c, where the crystal conducts best. That polarisation's ε₁ first rises through zero at 1.89 eV, but with an ε₂ of 6.9 that is too damped to count as a plasmon. The lowest zero that is sharp, or has little loss, is the plasmon at 7.11 eV. By axis, the lowest plasmons are: 7.11 eV (a zero at 1.89 eV is too damped) across c and 7.29 eV (a zero at 0.48 eV is too damped) along c.", "Up to 8 eV, the mean ε₂ of the transitions between bands has local peaks of 11 at 2.2 eV and 4.0 at 5.0 eV. For light polarised across c, the ε₂ of the transitions between bands is already over 1 at 0.3 eV, the lowest energy that is looked at, so no onset is given. A clear window, in which it stays under 1 just above the plasmon, is looked for only where the plasmon lies under 5 eV.", "At 633 nm, by axis, ε is 1.3 + 8.4i across c and −6.6 + 9.4i along c. Depending on the polarisation, it reflects 36% across c and 60% along c, a contrast of 24 points.", "Between 0.5 and 5 eV, a small sphere of it in water absorbs with its most prominent peak at 3.74 eV, where its cross-section for each volume is 114 μm² per μm³ and ε is −2.8 + 2.9i for the polarisation that absorbs most. The sphere's plasmon needs ε₁ near −3.5 and a small ε₂.", "From 1.89 eV to 2.13 eV, ε₁ is negative for one polarisation and positive for another, and that is the widest of several such stretches. But to count as hyperbolic it has to be larger in size than ε₂ in both, and no such range is 0.05 eV wide. Within that stretch it comes nearest at 2.00 eV, where ε is 1.6 + 9.6i across c and −6.7 + 9.3i along c."]}, "run_times": {"this_property": ["r²SCAN single point with independent-particle optics (6 atoms, 324 k-points, 162-point k-mesh for the optics, 108 bands, k·p interpolation between the k-points): 46 s on 4 vCPUs (AMD EPYC)."]}}